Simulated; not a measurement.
{"material": "amorphous SiO₂/largely crystalline HfO₂ with an oxide layer of 50% Ce and 50% Sn", "family": "dipole layers between amorphous silica and largely crystalline hafnia", "design": {"dopant": "Sn", "codopant": "Ce", "share": 50}, "added_cations_1e14_per_cm2": {"Ce": 3.63, "Sn": 3.63}, "method": "Learned potentials made this structure. NEP89 quenched the two films, and PET-MAD relaxed them, and then, with every mass set to 25 u, melted the middle of the stack at 5000 K, held it at 3200 K for 4.5 ps, cooled it to 1400 K in 9 ps and then to 100 K, and relaxed it. r²SCAN at 500 eV (PAW, Γ point, dipole correction) then relaxed it for up to 12 steps, towards 0.12 eV/Å. Atoms tagged 0 stayed where the potentials put them, and those tagged 2 moved as one body. The undoped stacks' and crystalline oxides' values were calculated beforehand in the DFT code, with the same PAW files. A threshold shift is the vacuum step of a blank, which is the same stack with a layer of HfO₂, less this stack's.", "check_against_measurements": "This method missed its check: for six elements, differences between mean shifts were 0.32 V off, where 0.25 was allowed and predicting no change gives 0.44. That supports a large change's direction, and not its size. The other quantities are unchecked. No measured shift was compared for Ce. No measured shift was compared for Sn.", "limits": "There is no silicon channel, gate metal or fixed charge, and the layer was put at the interface by hand. The potentials have no explicit long-range electrostatics. PET-MAD's energies favour large dipoles more than r²SCAN's do, so it probably exaggerates differences between layers. The slab's free faces can set its gap. The melt's height is fixed by an assumed volume for each oxide, which the added thickness mostly repeats.", "note": "This is one small glass. Its step scatters from glass to glass by 0.6 to 1.2 V, depending on the layer, so only the mean of many is a prediction. A state's shares are as the DFT code divides it among the atoms, and another division would give other shares.", "zero_of_the_shifts": "The blank only adds HfO₂ to HfO₂, which should shift nothing, yet its vacuum step lies 0.26 ± 0.05 V from that of the stack with no layer, for an unknown cause. So the zero of these shifts is unsure by about that much, and those from the blank were mostly more negative than the measured ones.", "threshold_shift_of_all_cells_V": {"mean": -0.331, "standard_error": 0.055, "cells": 119, "mean_from_the_stack_with_no_layer": -0.073}, "r2SCAN": {"vacuum_step_hafnia_less_silica_eV": -1.513, "slab_gap_eV": 1.933, "highest_filled_state_shares": {"Si": 0.0, "O": 0.94, "Hf": 0.03, "Sn": 0.0, "Ce": 0.02}, "lowest_empty_state_shares": {"Si": 0.0, "O": 0.03, "Hf": 0.0, "Sn": 0.0, "Ce": 0.97}, "threshold_shift_V": 0.04, "largest_force_left_eV_per_angstrom": 0.587, "dopants": {"Ce": {"effective_coordination_number": 4.27, "oxygen_bond_angstrom": 2.163, "share_of_its_oxygens_on_Si": 0.2, "share_of_its_oxygens_on_Hf": 0.6}, "Sn": {"effective_coordination_number": 5.06, "oxygen_bond_angstrom": 2.012, "share_of_its_oxygens_on_Si": 0.37, "share_of_its_oxygens_on_Hf": 0.53}}, "Si_O_Si_bridges": 43, "oxygens_on_one_Si": 10, "O_O_bonds": 0}, "structure_from_the_learned_potentials": {"cell_angstrom": [10.5, 10.5, 30.0], "elements": "Si Si O O O O O Si O O Si O O O Si O O O Si O O Si Si O O O O Si O O O O Si O Si O Si O Si O O O O O Si O Si Si Si O O Si Si O O O O O O Si O O O O O Si O Si Si O Si O O O O Hf O Hf Hf Hf O O O O O O Hf Hf Hf O O O Hf Hf Hf O O O O O Hf O O O O Hf Hf O O Hf O Hf O O O Hf Hf O O O Hf Hf O O Hf O Hf Hf O Hf O Hf O O O O O O O O O O O O O Sn O O O Ce Sn O O Ce Sn O O Ce O O Ce O O O O Sn O O", "tags": "000111010100000011001001000110110001111011011111100000000101101100010110222122122112112112122112112122221111222212121212121111222122111111112222111111111111111111111111", "positions_angstrom": [[7.484, 8.54, 6.462], [7.099, 0.85, 6.451], [1.597, 6.34, 6.12], [5.066, 0.331, 12.024], [5.358, 4.45, 12.443], [7.396, 0.585, 12.643], [4.735, 9.194, 9.129], [1.704, 7.751, 11.289], [6.748, 2.186, 5.584], [4.398, 9.206, 14.031], [2.865, 2.581, 6.587], [6.34, 3.605, 7.695], [8.898, 7.745, 6.509], [1.711, 3.65, 6.15], [1.023, 4.974, 6.761], [5.766, 0.5, 7.35], [2.813, 4.754, 13.0], [7.921, 4.7, 12.12], [5.43, 6.338, 6.226], [4.28, 2.982, 5.947], [6.524, 2.509, 11.183], [6.027, 9.98, 8.601], [9.657, 0.68, 8.281], [9.682, 2.936, 11.696], [5.428, 6.012, 7.841], [2.886, 7.628, 8.077], [1.308, 4.886, 8.363], [3.863, 3.89, 12.189], [1.679, 6.346, 10.506], [9.919, 5.189, 6.57], [6.664, 0.254, 9.892], [10.316, 5.193, 13.08], [6.574, 5.019, 8.478], [10.076, 2.051, 9.075], [5.82, 3.424, 6.154], [1.447, 2.741, 10.518], [6.468, 0.9, 11.357], [3.756, 2.341, 12.766], [5.687, 8.471, 14.708], [6.456, 7.503, 5.796], [3.374, 1.172, 10.368], [9.912, 5.129, 10.378], [7.07, 8.876, 8.01], [4.714, 0.542, 16.355], [6.589, 4.116, 11.453], [6.415, 4.859, 10.039], [9.51, 4.548, 11.86], [3.56, 0.93, 11.954], [9.734, 9.604, 10.774], [3.097, 2.569, 8.186], [2.08, 8.963, 5.99], [1.762, 10.338, 6.821], [2.645, 7.499, 6.472], [8.332, 1.097, 7.47], [2.472, 10.2, 8.265], [7.482, 9.965, 5.65], [10.321, 6.966, 8.52], [2.776, 8.699, 10.544], [4.007, 6.961, 5.783], [0.553, 5.827, 9.471], [2.393, 0.119, 12.708], [2.395, 1.121, 6.066], [9.436, 9.891, 9.216], [3.717, 3.782, 10.551], [0.201, 0.15, 7.15], [9.241, 6.435, 7.399], [7.943, 5.784, 8.09], [0.004, 2.039, 10.66], [3.154, 8.936, 8.998], [0.296, 8.446, 11.06], [2.884, 2.616, 9.784], [5.884, 4.93, 5.498], [5.599, 4.177, 22.486], [5.601, 7.678, 22.479], [8.127, 0.684, 22.68], [0.178, 7.561, 20.324], [8.124, 7.682, 22.677], [4.343, 0.677, 24.063], [6.019, 0.686, 20.135], [9.592, 4.18, 24.075], [2.873, 7.674, 22.67], [9.503, 9.216, 20.491], [4.098, 4.602, 19.056], [0.352, 0.69, 22.482], [1.209, 7.837, 18.574], [1.563, 5.93, 20.696], [4.344, 4.176, 24.068], [0.898, 2.515, 17.249], [2.723, 0.715, 19.813], [5.632, 2.43, 24.443], [6.383, 5.907, 20.859], [0.348, 4.178, 22.492], [9.593, 7.681, 24.064], [4.64, 9.266, 17.464], [0.219, 4.199, 20.31], [3.193, 2.423, 24.498], [1.057, 3.51, 15.576], [9.234, 4.409, 18.818], [0.384, 9.432, 24.426], [9.534, 9.785, 14.366], [1.761, 9.428, 22.959], [0.35, 7.676, 22.481], [2.877, 0.681, 22.672], [3.194, 9.426, 24.484], [9.471, 5.885, 20.858], [10.216, 0.632, 20.53], [8.149, 2.651, 18.891], [2.851, 9.961, 18.057], [8.443, 5.936, 24.496], [9.596, 0.682, 24.066], [5.603, 0.688, 22.484], [1.757, 2.428, 22.972], [5.066, 3.087, 15.496], [5.632, 9.429, 24.43], [1.57, 2.223, 20.824], [7.009, 5.93, 22.968], [5.424, 3.989, 20.396], [8.124, 4.181, 22.689], [4.368, 9.914, 20.244], [3.194, 5.93, 24.494], [5.421, 7.974, 20.334], [7.011, 9.432, 22.967], [1.228, 4.131, 18.56], [0.724, 0.641, 18.805], [8.004, 5.88, 19.456], [9.511, 2.554, 20.485], [4.341, 7.675, 24.058], [1.756, 5.925, 22.971], [8.445, 9.431, 24.495], [1.022, 9.522, 17.372], [0.383, 5.932, 24.442], [7.008, 2.432, 22.974], [1.559, 9.712, 20.841], [6.84, 2.508, 20.85], [6.839, 7.507, 18.976], [6.822, 9.365, 20.883], [6.731, 9.728, 15.03], [2.493, 5.818, 16.32], [6.74, 4.276, 18.871], [4.397, 2.054, 20.082], [8.445, 2.43, 24.502], [5.632, 5.929, 24.435], [0.384, 2.427, 24.445], [2.873, 4.177, 22.686], [8.424, 8.987, 11.459], [7.966, 9.243, 13.341], [9.254, 7.342, 18.8], [6.348, 1.807, 18.324], [7.666, 1.675, 15.244], [4.64, 2.737, 17.464], [9.176, 0.59, 15.874], [2.73, 1.997, 17.968], [1.988, 7.592, 12.885], [1.461, 5.25, 14.511], [2.449, 9.162, 13.999], [4.162, 7.624, 18.814], [6.641, 7.72, 13.62], [2.6, 6.02, 18.368], [6.249, 9.824, 18.425], [0.703, 0.714, 16.128], [5.759, 1.293, 14.59], [9.342, 2.146, 17.329], [1.756, 8.651, 15.704], [5.153, 7.883, 16.104], [10.382, 0.532, 11.259], [8.159, 9.122, 18.888], [8.262, 0.626, 19.546], [9.324, 9.608, 17.283]]}, "structure_after_r2SCAN": {"cell_angstrom": [10.5, 10.5, 30.0], "elements": "Si Si O O O O O Si O O Si O O O Si O O O Si O O Si Si O O O O Si O O O O Si O Si O Si O Si O O O O O Si O Si Si Si O O Si Si O O O O O O Si O O O O O Si O Si Si O Si O O O O Hf O Hf Hf Hf O O O O O O Hf Hf Hf O O O Hf Hf Hf O O O O O Hf O O O O Hf Hf O O Hf O Hf O O O Hf Hf O O O Hf Hf O O Hf O Hf Hf O Hf O Hf O O O O O O O O O O O O O Sn O O O Ce Sn O O Ce Sn O O Ce O O Ce O O O O Sn O O", "tags": "000111010100000011001001000110110001111011011111100000000101101100010110222122122112112112122112112122221111222212121212121111222122111111112222111111111111111111111111", "positions_angstrom": [[7.484, 8.54, 6.462], [7.099, 0.85, 6.451], [1.597, 6.34, 6.12], [5.259, 0.504, 12.161], [5.442, 4.483, 12.431], [7.685, 0.852, 12.462], [4.735, 9.194, 9.129], [1.697, 7.762, 11.266], [6.748, 2.186, 5.584], [4.584, 8.536, 13.643], [2.865, 2.581, 6.587], [6.34, 3.605, 7.695], [8.898, 7.745, 6.509], [1.711, 3.65, 6.15], [1.023, 4.974, 6.761], [5.766, 0.5, 7.35], [2.9, 4.957, 12.877], [7.993, 4.64, 12.134], [5.43, 6.338, 6.226], [4.28, 2.982, 5.947], [6.536, 2.6, 11.022], [6.027, 9.98, 8.601], [9.657, 0.68, 8.281], [9.8, 2.911, 11.701], [5.428, 6.012, 7.841], [2.886, 7.628, 8.077], [1.308, 4.886, 8.363], [3.918, 4.018, 12.124], [1.685, 6.342, 10.513], [9.919, 5.189, 6.57], [6.668, 0.252, 9.887], [10.398, 5.208, 13.035], [6.574, 5.019, 8.478], [10.076, 2.051, 9.075], [5.82, 3.424, 6.154], [1.539, 2.682, 10.496], [6.593, 1.008, 11.299], [3.805, 2.49, 12.755], [5.865, 8.586, 14.619], [6.456, 7.503, 5.796], [3.582, 1.235, 10.394], [9.929, 5.103, 10.36], [7.07, 8.876, 8.01], [4.844, 1.036, 16.18], [6.652, 4.171, 11.408], [6.452, 4.98, 10.048], [9.583, 4.516, 11.846], [3.734, 1.04, 11.988], [9.775, 9.61, 10.76], [3.097, 2.569, 8.186], [2.08, 8.963, 5.99], [1.762, 10.338, 6.821], [2.645, 7.499, 6.472], [8.332, 1.097, 7.47], [2.472, 10.2, 8.265], [7.482, 9.965, 5.65], [10.321, 6.966, 8.52], [2.792, 8.705, 10.556], [4.007, 6.961, 5.783], [0.56, 5.831, 9.467], [2.652, 0.177, 12.788], [2.395, 1.121, 6.066], [9.386, 9.916, 9.231], [3.76, 3.867, 10.496], [0.201, 0.15, 7.15], [9.241, 6.435, 7.399], [7.943, 5.784, 8.09], [0.087, 2.014, 10.639], [3.154, 8.936, 8.998], [0.298, 8.407, 10.918], [2.979, 2.63, 9.781], [5.884, 4.93, 5.498], [5.741, 4.75, 22.408], [5.744, 8.25, 22.401], [8.269, 1.257, 22.602], [0.327, 8.111, 20.245], [8.266, 8.255, 22.599], [4.485, 1.25, 23.985], [6.171, 1.251, 20.07], [9.734, 4.752, 23.997], [3.015, 8.247, 22.592], [9.656, 9.772, 20.416], [4.256, 5.138, 18.938], [0.494, 1.263, 22.404], [1.374, 8.361, 18.5], [1.715, 6.491, 20.61], [4.486, 4.748, 23.991], [1.055, 3.009, 17.283], [2.902, 1.275, 19.779], [5.775, 3.002, 24.365], [6.545, 6.467, 20.776], [0.49, 4.75, 22.414], [9.735, 8.253, 23.986], [4.788, 9.835, 17.34], [0.373, 4.756, 20.236], [3.335, 2.996, 24.42], [1.246, 3.876, 15.551], [9.393, 4.959, 18.733], [0.526, 10.005, 24.348], [9.644, 10.155, 14.452], [1.903, 10.001, 22.881], [0.492, 8.249, 22.404], [3.019, 1.253, 22.595], [3.336, 9.998, 24.406], [9.614, 6.44, 20.783], [10.367, 1.185, 20.46], [8.295, 3.209, 18.811], [3.027, 10.512, 18.046], [8.585, 6.508, 24.419], [9.738, 1.254, 23.989], [5.745, 1.26, 22.406], [1.899, 3.0, 22.894], [5.298, 3.618, 15.404], [5.774, 10.001, 24.353], [1.717, 2.8, 20.75], [7.151, 6.503, 22.89], [5.575, 4.546, 20.314], [8.266, 4.754, 22.611], [4.526, 10.485, 20.21], [3.336, 6.503, 24.417], [5.567, 8.539, 20.253], [7.153, 10.005, 22.889], [1.389, 4.669, 18.492], [0.896, 1.208, 18.74], [8.16, 6.433, 19.378], [9.669, 3.11, 20.386], [4.483, 8.248, 23.98], [1.898, 6.498, 22.893], [8.587, 10.004, 24.417], [1.24, 10.054, 17.306], [0.525, 6.505, 24.365], [7.151, 3.004, 22.896], [1.7, 10.287, 20.766], [7.001, 3.086, 20.764], [6.994, 8.069, 18.901], [6.983, 9.928, 20.801], [6.528, 10.131, 14.631], [2.6, 6.247, 16.184], [6.889, 4.827, 18.788], [4.56, 2.63, 20.037], [8.587, 3.003, 24.424], [5.774, 6.502, 24.357], [0.527, 3.0, 24.368], [3.015, 4.749, 22.608], [8.525, 9.042, 11.578], [8.121, 9.588, 13.4], [9.408, 7.894, 18.734], [6.476, 2.369, 18.238], [7.868, 2.041, 15.112], [4.795, 3.33, 17.361], [9.4, 1.083, 15.841], [2.926, 2.532, 17.926], [1.88, 7.695, 12.894], [1.562, 5.54, 14.399], [2.776, 9.12, 13.935], [4.292, 8.175, 18.765], [7.166, 7.873, 13.963], [2.76, 6.571, 18.246], [6.375, 10.373, 18.348], [0.894, 1.211, 16.087], [5.929, 1.823, 14.462], [9.484, 2.668, 17.252], [2.144, 9.161, 15.748], [5.326, 8.36, 16.122], [10.518, 0.497, 11.221], [8.3, 9.677, 18.833], [8.404, 1.182, 19.474], [9.514, 10.144, 17.274]]}, "run_times": ["melt and quench of 2 cells with the learned potential PET-MAD, 64 runs (168 atoms): 2,200 to 5,643 s each on 4 vCPUs (AMD EPYC, Intel Xeon).", "r²SCAN relaxation, 127 runs (168 atoms): 482 to 7,716 s each on 16 vCPUs (AMD EPYC, Intel Xeon).", "HSE06 single point, 4 runs (168 atoms): 494 to 1,278 s each on 16 vCPUs (AMD EPYC, Intel Xeon)."]}